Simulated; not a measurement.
{"property": "core-level binding energies and their shifts (XPS)", "surface": "bare hexagonal La₂O₃(0001)", "species": "SiMe3(NHSiMe3) (hexamethyldisilazane), adsorbed whole. Its N is bonded to 1 La of the surface.", "structure_from": "r²SCAN+rVV10 in our DFT code relaxed it, after a search with a learned potential. It's the lowest structure found in which the adsorbate stays whole, and its reactions, which may lead lower, weren't searched for. In that functional it lies at -0.87 eV from the clean slab and the free adsorbate.", "series": ["Core levels after adsorption of trimethylsilyl compounds, Me3SiX, on bare hexagonal La₂O₃(0001), changing the group X", "Core levels after adsorption of SiMe3(NHSiMe3) on bare oxides, changing the oxide"], "slab": "The slab was cut from the bulk crystal, with 2 layers of five planes, of which the lowest is held. Its back is bare and relaxed. Here its cell has 54 O, 36 La, 2 Si, 6 C, 19 H and N in all, on 1.20 nm², which makes 0.83 of the added species per nm².", "definition": "A binding energy is the energy that takes one electron out of that atom's core shell, with the other electrons relaxed and the nuclei held, as in the main line of an X-ray photoelectron spectrum (XPS). It counts from the clean face's vacuum level, with the substrate's own lines held where they are on the clean face, as spectra are aligned in practice. A measured spectrum counts from the sample's Fermi level, and so lies several eV lower, so it's the distances between the lines here, the substrate's included, that compare with one. A shift is this line less the other, so that a positive one is a higher binding energy. Its initial-state part is the change in the depth of the shell's Kohn–Sham level without a hole, and its final-state part is the rest, which is negative where the hole is better screened. Satellites, multiplets and vibrations are left out.", "method": "Plane-wave PAW DFT in VASP 6.6.1, in r²SCAN, HSE06 and PBEsol, all on that one structure, with a cutoff of 450 eV, real-space projectors, Gaussian smearing of 0.05 eV, the Γ point, and the Coulomb kernel cut off across the vacuum. The PAW files are O, La, Si_GW, C, H and N_GW. Each energy is the difference of two self-consistent total energies, with and without the hole (ΔSCF). The hole is spherical and has no spin, and the rest of the core is frozen. The runs have no spin. The electron leaves the slab. Our own classical correction turns the thin slab, with a hole in every cell, into a thick solid with one hole. It treats the hole as a charge in a layered dielectric (after Komsa and Pasquarello, Phys. Rev. Lett. 110, 095505, 2013), whose permittivity is the slab's own answer to a field in r²SCAN. With a hole the bands' fillings are held, with few or no empty bands, so VASP's warnings of too few bands and of their order are expected. The energy is minimised until a step gains under 3 meV, or for at most 16 steps (twice, if those still gain over 30), in PBEsol from the ground state's orbitals, and then in each other functional from the last one's. That aims at the state which grows out of the ground state, though where the hole pulls an empty level down, electrons can drift into it. Charges are Bader's, from critic2, and count the hole's own. They're only a rough guide to a shift, since a hole makes its atom's basin swell, and the border between two atoms of one element moves easily. So a species' gain of Bader electrons overstates what the hole draws from the slab, most of all where its atom is bonded to the surface. A bond here is a distance within about 0.4 Å of the sum of two covalent radii.", "scale": "The calculation gives only differences, so each functional is made to match one measured line of each element, which no shift depends on: Si 2p3/2 at 107.1 eV in SiH4 gas (our estimate from the 107.3 eV that Ozaki et al., 2016 give for Si 2p, which we take for the doublet's centre); N 1s at 405.52 eV in NH3 gas (as given by Jana and Herbert, 2023); C 1s at 290.84 eV in CH4 gas (as given by Wang and Chong, 2025); O 1s at 539.9 eV in H2O gas (as given by Ozaki et al., 2016).", "known_errors": "Our lab check was on OH, water and small molecules on oxides, half of them on TiO₂. r²SCAN missed 14 measured shifts between two lines of one element in one sample by 0.30 eV on average, or 11% of their mean size (HSE06 by 0.31 eV and PBEsol by 0.29 eV), and by 1.1 at most, and had the right sign in 14 of the 14 of 0.2 eV or more. It missed 4 distances between lines of unlike elements by 0.34 eV on average, or 0.16% (HSE06 by 0.26 eV and PBEsol by 0.53 eV), and by 0.5 at most. That met our own marks. It had no case like this one, with such a species on this sort of substrate, so these values' errors may be larger. On the molecules by which we chose the PAW files, r²SCAN's shifts differed on average from those of all-electron PySCF, whose whole core relaxes, by 0.18 eV for Si (7%; 6 molecules; 0.11 eV in the final-state part alone), 0.04 eV for N (1%; 8 molecules; 0.02 eV in the final-state part alone), 0.05 eV for C (1%; 10 molecules; 0.03 eV in the final-state part alone) and 0.03 eV for O (2%; 8 molecules; 0.05 eV in the final-state part alone). In tests on a few insulators and semiconductors, a line moved by 0.03 eV on average and 0.16 at most with the holes twice as far apart, at the same coverage (21 holes, in PBEsol); by 0.03 eV on average and 0.10 at most with a thicker slab (9 holes, in PBEsol); by 0.01 eV on average and 0.08 at most with a finer k-mesh (15 holes, in PBEsol); by 0.03 eV on average and 0.13 at most with a cutoff of 600 eV and exact projectors (9 holes, in r²SCAN). Between our thin slabs of one compound, the distance of the substrate's own lines from each other varies by up to about 0.4 eV (0.7 in SrTiO₃). No shift of a surface species from a free molecule was checked against measurements, and such a one also has the error of the face's vacuum level. The lines are for this coverage, and include the field of the species in the other cells. In three PBEsol tests outside metals, a quarter of the coverage moved a line by 0.14 to 0.37 eV, or 14 to 27% of the species' change to the vacuum level. A line also depends on its structure: bonds 0.02 Å shorter moved one molecule's Hf 4f by 0.22 eV.", "not_calculated": "La's line, which charge transfer splits in two.", "substrate": {"about": "Its own lines are of a hole on one atom near the clean slab's middle, which is only 5 Å under its outermost atoms, moved by their initial-state shifts to the mean of that element's atoms there.", "doubt": "The energy of the hole in O was slow to settle, so such a line, and the shifts from it, are less sure.", "binding_energy_eV": {"O 1s": {"r²SCAN": 533.14, "HSE06": 533.09, "PBEsol": 533.43}}, "electronic_permittivity_in_the_slab's_middle_in_r²SCAN": 4.4, "change_of_the_vacuum_level_from_the_clean_face's_in_r²SCAN_eV": -0.33}, "lines": [{"line": "Si 2p3/2", "atom": "Si1", "which_is": "Si in SiMe3(NHSiMe3), bonded to N and 3 C", "atoms_like_it_with_itself": 2, "bond_lengths_ang": {"N": [1.76], "C": [1.86, 1.86, 1.87]}, "height_over_the_clean_face's_outermost_heavy_atom_ang": 3.5, "doubt": "Its energy was slow to settle, as La₂O₃'s is without a hole too, and so is a little less sure.", "binding_energy_eV": {"r²SCAN": 105.46, "HSE06": 105.5, "PBEsol": 105.38}, "shifts": [{"from": "free SiMe3(NHSiMe3)'s Si bonded to N and 3 C", "eV": {"r²SCAN": -0.43, "HSE06": -0.41, "PBEsol": -0.51}, "initial-state_part_in_r²SCAN_eV": 0.48, "final-state_part_in_r²SCAN_eV": -0.91}], "in_r²SCAN": {"bader_charge_without_and_with_the_hole_e": [2.87, 2.13], "species'_gain_of_bader_electrons_with_the_hole": 0.09, "range_of_the_like_atoms'_initial-state_shifts_from_this_one_eV": [0.0, 0.17], "correction_for_the_hole's_images_already_included_eV": 3.48}}, {"line": "N 1s", "atom": "N2", "which_is": "N in SiMe3(NHSiMe3), bonded to H and 2 Si, and to La of the surface", "atoms_like_it_with_itself": 1, "bond_lengths_ang": {"H": [1.02], "Si": [1.76, 1.76], "surface La": [3.14]}, "height_over_the_clean_face's_outermost_heavy_atom_ang": 2.6, "doubt": "Its energy was slow to settle, as La₂O₃'s is without a hole too, and so is a little less sure.", "binding_energy_eV": {"r²SCAN": 402.73, "HSE06": 402.76, "PBEsol": 402.73}, "shifts": [{"from": "free SiMe3(NHSiMe3)'s N bonded to H and 2 Si", "eV": {"r²SCAN": -0.38, "HSE06": -0.35, "PBEsol": -0.46}, "initial-state_part_in_r²SCAN_eV": 0.74, "final-state_part_in_r²SCAN_eV": -1.12}], "in_r²SCAN": {"bader_charge_without_and_with_the_hole_e": [-1.97, -1.57], "species'_gain_of_bader_electrons_with_the_hole": 0.11, "correction_for_the_hole's_images_already_included_eV": 3.4}}, {"line": "C 1s", "atom": "C3", "which_is": "C in SiMe3(NHSiMe3), bonded to 3 H and Si", "atoms_like_it_with_itself": 6, "bond_lengths_ang": {"H": [1.09, 1.09, 1.09], "Si": [1.88]}, "height_over_the_clean_face's_outermost_heavy_atom_ang": 5.0, "doubt": "Its energy was slow to settle, as La₂O₃'s is without a hole too, and so is a little less sure.", "binding_energy_eV": {"r²SCAN": 289.15, "HSE06": 289.2, "PBEsol": 289.14}, "shifts": [{"from": "free SiMe3(NHSiMe3)'s C bonded to 3 H and Si", "eV": {"r²SCAN": -0.43, "HSE06": -0.4, "PBEsol": -0.5}, "initial-state_part_in_r²SCAN_eV": 0.38, "final-state_part_in_r²SCAN_eV": -0.81}], "in_r²SCAN": {"bader_charge_without_and_with_the_hole_e": [-0.72, -1.37], "species'_gain_of_bader_electrons_with_the_hole": 0.09, "range_of_the_like_atoms'_initial-state_shifts_from_this_one_eV": [-0.05, 0.2], "correction_for_the_hole's_images_already_included_eV": 3.65}}], "agreement_of_the_functionals": {"shifts_whose_sign_they_agree_on": 3, "shifts_whose_sign_they_disagree_on": 0, "their_mean_span": "0.10 eV, or 24% of the shifts' mean size"}, "structure": {"about": "In Å, with z along the outward normal. The atoms with lines are numbered, and the rest of the species and the slab's nearest atoms follow.", "cell_ang": [[11.786, 0.0, 0.0], [-5.893, 10.207, 0.0], [0.0, 0.0, 27.0]], "atoms": ["Si1 0.00 0.00 0.00", "N2 -1.51 0.17 -0.88", "C3 -2.94 1.30 1.53", "Si -2.83 1.21 -0.34", "C -2.56 2.99 -0.89", "H -3.49 3.42 -1.28", "H -2.26 3.62 -0.04", "H -1.77 3.08 -1.63", "C -4.46 0.47 -0.91", "H -4.32 -0.41 -1.56", "H -5.09 1.20 -1.42", "H -5.03 0.11 -0.05", "H -2.06 1.76 1.98", "H -3.08 0.32 1.99", "H -3.80 1.92 1.79", "C 1.06 -1.23 -0.92", "C 0.80 1.68 0.07", "C -0.20 -0.70 1.73", "H 0.56 -2.20 -0.96", "H 2.03 -1.36 -0.43", "H 1.26 -0.90 -1.94", "H 1.02 2.01 -0.94", "H 0.15 2.43 0.54", "H 1.73 1.65 0.64", "H 0.78 -0.98 2.12", "H -0.81 -1.61 1.71", "H -0.66 -0.01 2.43", "H -1.83 -0.73 -1.24", "O -4.95 -1.92 -3.48", "O 0.96 1.51 -3.45", "O 2.92 -1.91 -3.60", "O -1.06 -1.93 -3.41", "O -1.02 4.90 -3.50", "La -4.98 0.35 -4.13", "O 4.86 1.50 -3.47", "O -3.01 1.50 -3.63", "La -3.00 3.80 -4.11", "O -4.95 4.91 -3.44", "La 2.91 0.38 -4.13", "La -4.98 7.17 -4.08", "La -1.02 0.35 -3.98"]}, "run_times": ["the ground state of a slab in VASP, in PBEsol and then r²SCAN and then HSE06, with its answer to a field (118 atoms): 3,674 s on 16 vCPUs (Intel Xeon).", "a core hole of a slab in VASP, in PBEsol and then r²SCAN and then HSE06, 3 runs (118 atoms): 1,642 to 3,872 s each on 16 vCPUs (AMD EPYC, Intel Xeon)."]}